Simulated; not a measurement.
{"formula": "KBN2H6", "space_group": "P2_1", "property": "effective masses", "method": {"name": "r²SCAN+rVV10 without spin–orbit coupling or phonons, as the bare bands' conductivity masses, averaged over each edge's carriers at 300 K", "program": "The DFT code and BoltzTraP2 26.3.1", "known_error": "We have no test on bands as narrow as its holes', whose masses depend strongly on the functional, and whose real carriers often hop as small polarons, while in our tests the electrons' masses of 12 semiconductors were 8% off HSE06's."}, "notes": ["A carrier's mass is the harmonic mean over directions.", "The distance to the next band is the least at one k-point, among the states within 0.1 eV of the edge.", "Coordinates of k are in the reciprocal axes of the conventional cell.", "The remaining notes are on the crystal's structure and ground state.", "The gap in r²SCAN+rVV10 is typically 20 to 30% too narrow, by our tests."], "caution": "The crystal's structure or ground state is in some doubt; see the notes after the results.", "values": {"electron_mass_mₑ": 1.3, "electron_masses_by_direction_mₑ": {"at 14° from [101]": 0.69, "at 13° from [10−1]": 1.9, "along b": 2.3}, "electron_density_of_states_mass_mₑ": 2.2, "effective_density_of_conduction_states_at_300_K_per_cm3": 8.3e+19, "conduction_bottom_at": "near k = (0.25, 0.01, −0.19)", "distance_to_the_next_conduction_band_eV": 0.55, "hole_mass_mₑ": 6.2, "hole_masses_by_direction_mₑ": {"along b": 4.9, "at 2° from a": 5.6, "at 2° from the normal to the ab plane": 9.9}, "hole_density_of_states_mass_mₑ": 9.5, "effective_density_of_valence_states_at_300_K_per_cm3": 7.3e+20, "valence_top_at": "near k = (0.25, 0.01, −0.19)", "distance_to_the_next_valence_band_eV": 0.02}, "structure": {"cell": {"a": 5.607, "b": 6.34, "c": 5.451, "beta": 109.53}, "sites": [["K", "2a", 0.23, 0, 0.1297], ["B", "2a", 0.3913, 0.5028, 0.2089], ["N", "2a", 0.0598, 0.6345, 0.3695], ["N", "2a", 0.1866, 0.446, 0.3259], ["H", "2a", 0.1036, 0.0911, 0.6015], ["H", "2a", 0.1679, 0.7065, 0.5377], ["H", "2a", 0.26, 0.3681, 0.4984], ["H", "2a", 0.2959, 0.5616, -0.0193], ["H", "2a", 0.4743, 0.8484, 0.7847], ["H", "2a", 0.4688, 0.1484, 0.6714]], "relaxed_in": "r²SCAN+rVV10", "starting_structure": "a calculated one from the Materials Cloud three-dimensional crystals database, as copied in the data set Massive Atomic Diversity"}, "ground_state": {"method": "r²SCAN+rVV10", "program": "dft", "energy_above_hull_meV_per_atom": 211, "magnetic_order": "none"}, "notes_on_the_results": {"notes": ["The remaining notes are on the crystal's structure and ground state.", "The crystal's relaxation moved far from the starting structure.", "The crystal's strongest bonds, judged by their lengths, formed layers before its relaxation, and now form a three-dimensional network."]}, "run_times": {"this_property": ["r²SCAN+rVV10 single point with band energies, 5 runs (20 atoms, 48 k-points): from 7 s (bands at 96 k-points) to 13 s (bands at 269 k-points) on 16 vCPUs (AMD EPYC), summing to 55 s.", "r²SCAN+rVV10 single point with band energies (20 atoms, 48 k-points, bands at 2 k-points): 9 s on 4 vCPUs (AMD EPYC).", "BoltzTraP2, band interpolation and Boltzmann transport (20 atoms, 4 bands, 598 irreducible k-points): 6 s on 4 vCPUs (AMD EPYC).", "Together these used 16 vCPU-minutes."]}}